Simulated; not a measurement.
{"formula": "KSrMnBr5", "space_group": "C2/c", "property": "effective masses", "method": {"name": "r²SCAN+U+rVV10 without spin–orbit coupling or phonons, as the bare bands' conductivity masses, averaged over each edge's carriers at 300 K", "program": "The DFT code and BoltzTraP2 26.3.1", "known_error": "We have no test on magnets, whose masses depend strongly on the functional and the U."}, "notes": ["A carrier's mass is the harmonic mean over directions.", "The distance to the next band is the least at one k-point, among the states within 0.1 eV of the edge.", "A density-of-states mass is that of one band with both spins which would hold as many carriers.", "The moments are held in their order, which a real crystal may have lost at 300 K. Another order, even of nearly the same energy, can halve or double a heavy mass.", "These masses can depend strongly on the U, and with the same U two codes differed by a quarter in one of our tests. Real carriers in such a crystal may hop as small polarons, which are left out.", "The remaining notes are on the crystal's structure and ground state.", "In our tests on five chlorides and bromides, the gap in r²SCAN with a U was up to 1.5 eV too narrow.", "r²SCAN+U+rVV10 can choose the wrong magnetic order, or give one to a crystal that really has none."], "caution": "The crystal's structure or ground state is in some doubt; see the notes after the results.", "values": {"electron_mass_mₑ": 0.39, "electron_masses_by_direction_mₑ": {"along b": 0.37, "at 11° from the normal to the bc plane": 0.38, "at 11° from c": 0.41}, "electron_density_of_states_mass_mₑ": 0.24, "effective_density_of_conduction_states_at_300_K_per_cm3": 2.9e+18, "conduction_bottom_at": "Γ", "distance_to_the_next_conduction_band_of_its_spin_eV": 1.26, "distance_to_the_conduction_bottom_of_the_other_spin_eV": 0.32, "hole_mass_mₑ": 3.0, "hole_masses_by_direction_mₑ": {"at 4° from [101]": 2.0, "at 2° from [10−1]": 3.9, "along b": 4.0}, "hole_density_of_states_mass_mₑ": 1.9, "effective_density_of_valence_states_at_300_K_per_cm3": 6.4e+19, "valence_top_at": "Γ", "distance_to_the_next_valence_band_of_its_spin_eV": 0.02, "distance_to_the_valence_top_of_the_other_spin_eV": 0.3}, "structure": {"cell": {"a": 9.45, "b": 12.79, "c": 10.339, "beta": 112.25}, "sites": [["K", "4e", 0, 0.3571, 0.25], ["Sr", "4a", 0, 0, 0], ["Mn", "4e", 0, 0.6817, 0.25], ["Br", "4e", 0, 0.1075, 0.25], ["Br", "8f", 0.1387, 0.2075, 0.6361], ["Br", "8f", 0.1678, 0.4344, 0.9466]], "relaxed_in": "r²SCAN+U+rVV10 (U = 1.7 eV on Mn)", "starting_structure": "a calculated one from the Alexandria database"}, "ground_state": {"method": "r²SCAN+U+rVV10", "program": "dft", "energy_above_hull_meV_per_atom": 80, "magnetic_order": "ferromagnetic", "kind_of_order_is_decided_in_this_method": false}, "notes_on_the_results": {"notes": ["The remaining notes are on the crystal's structure and ground state.", "The magnetic order is undecided, since the lowest states are too close to rank with confidence.", "The gap depends on the order: in r²SCAN+U+rVV10 and on the same k-points, another state, with opposed spins and no net moment, has a gap that is 0.26 eV wider."]}, "run_times": {"this_property": ["r²SCAN+U+rVV10 single point with band energies, 6 runs (16 atoms, 84 k-points, spin-polarised): from 17 s (bands at 40 k-points) to 2.2 min (bands at 320 k-points) on 16 vCPUs, summing to 6.8 min.", "BoltzTraP2, band interpolation and Boltzmann transport (16 atoms, 17 bands, 422 irreducible k-points): 21 s on 4 vCPUs (AMD EPYC).", "Together these used 1.8 vCPU-hours."]}}